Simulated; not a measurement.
{"formula": "AgCu2F8", "space_group": "I222", "property": "effective masses", "method": {"name": "r²SCAN without spin–orbit coupling or phonons, as the bare bands' conductivity masses, averaged over each edge's carriers at 300 K", "program": "The DFT code and BoltzTraP2 26.3.1"}, "notes": ["A carrier's mass is the harmonic mean over directions.", "The distance to the next band is the least at one k-point, among the states within 0.1 eV of the edge.", "A density-of-states mass is that of one band with both spins which would hold as many carriers.", "The moments are held in their order, which a real crystal may have lost at 300 K. Another order, even of nearly the same energy, can halve or double a heavy mass.", "Coordinates of k are in the reciprocal axes of the conventional cell.", "The remaining notes are on the crystal's structure and ground state.", "r²SCAN can choose the wrong magnetic order, or give one to a crystal that really has none."], "caution": "Some of these results are doubtful; see the notes after them.", "values": {"electron_mass_mₑ": 4.0, "electron_masses_by_direction_mₑ": {"along c": 3.0, "along a": 3.1, "along b": 10}, "electron_density_of_states_mass_mₑ": 2.4, "effective_density_of_conduction_states_at_300_K_per_cm3": 9.3e+19, "conduction_bottom_at": "zone-boundary point k = (0, 0, 1)", "distance_to_the_next_conduction_band_of_its_spin_eV": 1.01, "distance_to_the_conduction_bottom_of_the_other_spin_eV": 0.84, "hole_mass_mₑ": 12, "hole_masses_by_direction_mₑ": {"along a": 7.2, "along c": 14, "along b": 28}, "hole_density_of_states_mass_mₑ": 9.3, "effective_density_of_valence_states_at_300_K_per_cm3": 7.2e+20, "valence_top_at": "zone-boundary point k = (0, 0, 1)", "distance_to_the_next_valence_band_of_its_spin_eV": 0.0, "distance_to_the_valence_top_of_the_other_spin_eV": 0.13}, "structure": {"cell": {"a": 5.2, "b": 5.205, "c": 10.534}, "sites": [["Ag", "2a", 0, 0, 0], ["Cu", "4j", 0, 0.5, 0.2707], ["F", "8k", 0.1743, 0.3301, 0.8447], ["F", "8k", 0.1858, 0.3451, 0.6111]], "relaxed_in": "r²SCAN", "starting_structure": "a calculated one from the Alexandria database"}, "ground_state": {"method": "r²SCAN", "program": "dft", "energy_above_hull_meV_per_atom": 132, "magnetic_order": "ferromagnetic", "kind_of_order_is_decided_in_this_method": false}, "notes_on_the_results": {"notes": ["The gap of these bands, 0.49 eV, is well under HSE06's, 2.21, so their edges may be other states than the real ones, or have other shapes.", "The remaining notes are on the crystal's structure and ground state.", "The crystal's relaxation began in space group I422 with 11 atoms in the primitive cell, and didn't keep that symmetry.", "Another structure of this formula, one built by analogy with a form of AgAu₂F₈, in space group P2_1/c, lies 25 meV per atom below the crystal.", "The magnetic order is undecided, since the lowest states are too close to rank with confidence.", "The gap depends on the order: in r²SCAN and on the same k-points, another state, with opposed spins and no net moment, has a gap that is 0.11 eV wider.", "Without a U, the gap in r²SCAN of a compound with moments on an open d shell can be several times too narrow."], "on_the_method": {"known_error": "We have no test on magnets or on bands as narrow as its electrons' and holes', whose masses depend strongly on the functional, and whose real carriers often hop as small polarons."}}, "run_times": {"this_property": ["r²SCAN single point with band energies, 5 runs (11 atoms, 245 k-points, spin-polarised): from 16 s (bands at 66 k-points) to 66 s (bands at 320 k-points) on 16 vCPUs, summing to 2.8 min.", "BoltzTraP2, band interpolation and Boltzmann transport (11 atoms, 11 bands, 423 irreducible k-points): 10 s on 4 vCPUs (Intel Xeon).", "Together these used 46 vCPU-minutes."]}}